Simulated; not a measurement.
{"formula": "Ta3B2", "space_group": "P4/mbm", "property": "phonon spectrum", "method": {"name": "harmonic phonons by finite displacements in r²SCAN", "program": "The DFT code for the forces and phonopy 4.13 for the interpolation, with our own scripts for the force constants and sums", "known_error": "In our tests on crystals that r²SCAN makes metals without moments, the entropy at 298 K was typically 2% from the measured one and at worst 13% too low (13 crystals), the highest optical frequency at Γ, without any longitudinal shift, typically 4% and at worst 14% (14), and the zone's boundary wasn't tested."}, "notes": ["The force constants are from frozen waves at 7 distinct wavevectors, on a superlattice that is at least 13 Å across.", "The electrons are smeared by 0.15 eV, which weakens any anomaly that comes from the Fermi surface.", "The sums over the modes are given whether or not the crystal survives to each temperature, and leave out anharmonicity, thermal expansion and the electrons' part.", "The k-points can move a metal's low modes far: in our tests a denser mesh raised one by half in one metal, and made a large imaginary one real in another.", "An instability that the Fermi surface causes between the calculated wavevectors could be missed, as could a weak one to a uniform strain.", "The Debye temperature is that of a Debye spectrum with the same mean frequency, and can lie far from the usual one, which rests on the sound waves.", "The dispersion's lines are in the reciprocal axes of the conventional cell, and run from Γ up to the wave that doubles the primitive cell. A point with * is interpolated, which is least sure for the lowest branches, and can make a real mode imaginary.", "The values leave out spin–orbit coupling."], "structure": {"cell": {"a": 6.183, "c": 3.289}, "sites": [["Ta", "2a", 0, 0, 0], ["Ta", "4h", 0.177, 0.677, 0.5], ["B", "4g", 0.3915, 0.8915, 0]], "relaxed_in": "r²SCAN", "starting_structure": "a calculated one from the Materials Project"}, "values": {"has_imaginary_modes": false, "highest_frequency_cm-1": 614, "optical_frequencies_at_gamma_cm-1": [144, 153, 153, 154, 154, 155, 155, 172, 187, 189, 189, 199, 202, 224, 224, 490, 490, 496, 509, 509, 517, 540, 540, 568, 573, 576, 614], "frequencies_at_zone_boundary_cm-1": {"X": [89, 89, 96, 96, 138, 138, 152, 152, 166, 166, 179, 179, 186, 186, 209, 209, 218, 218, 487, 487, 497, 497, 512, 512, 522, 522, 576, 576, 600, 600], "M": [121, 121, 126, 126, 126, 126, 135, 135, 165, 165, 179, 179, 192, 192, 202, 202, 220, 220, 477, 477, 496, 496, 503, 503, 538, 538, 573, 573, 587, 587], "Z": [141, 141, 145, 161, 163, 163, 168, 175, 175, 179, 179, 180, 191, 191, 204, 213, 213, 227, 486, 486, 531, 531, 538, 548, 572, 576, 577, 577, 580, 593], "R": [142, 142, 156, 156, 163, 163, 168, 168, 171, 171, 183, 183, 201, 201, 208, 208, 213, 213, 484, 484, 525, 525, 550, 550, 564, 564, 576, 576, 585, 585], "A": [143, 143, 156, 156, 163, 163, 164, 164, 175, 175, 179, 179, 182, 182, 215, 215, 216, 216, 476, 476, 523, 523, 545, 545, 559, 559, 578, 578, 584, 584]}, "dispersion_cm-1": {"(ζ, 0, 0)": {"ζ = 0": [0, 0, 0, 144, 153, 153, 154, 154, 155, 155, 172, 187, 189, 189, 199, 201, 224, 224, 490, 490, 496, 509, 509, 517, 540, 540, 568, 573, 576, 614], "ζ = 1/4*": [45, 50, 79, 126, 131, 149, 151, 159, 166, 168, 174, 178, 185, 197, 197, 207, 220, 223, 488, 489, 496, 504, 510, 515, 528, 533, 574, 576, 583, 610], "ζ = 1/2": [89, 89, 96, 96, 138, 138, 152, 152, 166, 166, 179, 179, 186, 186, 209, 209, 218, 218, 487, 487, 497, 497, 512, 512, 522, 522, 576, 576, 600, 600]}, "(ζ, ζ, 0)": {"ζ = 0": [0, 0, 0, 144, 153, 153, 154, 154, 155, 155, 172, 187, 189, 189, 199, 201, 224, 224, 490, 490, 496, 509, 509, 517, 540, 540, 568, 573, 576, 614], "ζ = 1/4*": [70, 71, 103, 128, 133, 135, 145, 149, 167, 170, 180, 180, 185, 195, 195, 211, 217, 222, 483, 487, 495, 503, 506, 513, 522, 539, 574, 576, 583, 606], "ζ = 1/2": [121, 121, 126, 126, 126, 126, 135, 135, 165, 165, 179, 179, 192, 192, 202, 202, 220, 220, 477, 477, 496, 496, 503, 503, 538, 538, 573, 573, 587, 587]}, "(0, 0, ζ)": {"ζ = 0": [0, 0, 0, 144, 153, 153, 154, 154, 155, 155, 172, 187, 189, 189, 199, 201, 224, 224, 490, 490, 496, 509, 509, 517, 540, 540, 568, 573, 576, 614], "ζ = 1/4*": [95, 95, 133, 152, 154, 157, 157, 162, 162, 171, 174, 182, 198, 198, 204, 215, 215, 215, 488, 488, 528, 530, 530, 538, 551, 551, 562, 577, 580, 597], "ζ = 1/2": [141, 141, 145, 161, 163, 163, 168, 175, 175, 179, 179, 180, 191, 191, 204, 213, 213, 227, 486, 486, 531, 531, 538, 548, 572, 576, 577, 577, 580, 593]}}, "density_of_states": {"bin_width_cm-1": 40, "percent_of_modes": [0, 1, 4, 16, 25, 13, 0, 0, 0, 0, 0, 1, 11, 14, 14, 1]}, "mean_frequency_cm-1": 317, "mean_frequency_by_element_cm-1": {"Ta": 171, "B": 536}, "debye_temperature_of_the_mean_frequency_K": 609, "widest_gap_cm-1": 249, "branch_groups": [{"branches": 18, "range_cm-1": [0, 227], "kinetic_energy_percent": {"Ta": 99}}, {"branches": 12, "range_cm-1": [476, 614], "kinetic_energy_percent": {"B": 99}}], "zero_point_energy_meV_per_atom": 59.0, "vibrational_free_energy_meV_per_atom": {"50 K": 59, "100 K": 57, "200 K": 47, "298 K": 28, "600 K": -66, "1000 K": -247}, "vibrational_entropy_J_per_K_mol_atoms": {"50 K": 1.0, "100 K": 5.4, "200 K": 14.4, "298 K": 21.7, "600 K": 37.1, "1000 K": 49.4}, "isochoric_heat_capacity_J_per_K_mol_atoms": {"50 K": 3.2, "100 K": 9.6, "200 K": 16.4, "298 K": 20.0, "600 K": 23.4, "1000 K": 24.4}, "isochoric_specific_heat_at_298_K_J_per_g_K": 0.177, "mean_on_site_force_constant_N_per_m": {"Ta": 336, "B": 185}, "rms_displacement_along_one_axis_at_298_K_Å": {"Ta": 0.043, "B": 0.063}, "rms_displacement_along_one_axis_at_0_K_Å": {"Ta": 0.024, "B": 0.055}, "rms_displacement_by_axis_at_298_K_Å": {"Ta": {"c": 0.043, "perpendicular to c": 0.043}, "B": {"c": 0.063, "perpendicular to c": 0.063}}}, "ground_state": {"method": "r²SCAN", "program": "dft", "energy_above_hull_meV_per_atom": 0, "magnetic_order": "none"}, "notes_on_the_results": {"notes": ["The zone's boundary is listed only where a wave doubles the cell. The softest mode there has 97% of its kinetic energy on Ta, and moves the atoms mostly perpendicular to c. Ta moves furthest."]}, "run_times": {"this_property": ["r²SCAN single point (10 atoms, 512 k-points): 8 s on 4 vCPUs (AMD EPYC).", "r²SCAN single point, 33 runs: from 10 s (10 atoms, 512 k-points) to 2.1 min (40 atoms, 128 k-points) on 16 vCPUs, summing to 19 min.", "phonopy, phonon spectrum and thermal properties from given force constants (10 atoms): 2 s on 4 vCPUs (AMD EPYC).", "phonopy, phonon density of states from given force constants (10 atoms): 2 s on 4 vCPUs (AMD EPYC).", "phonopy, phonon dispersion from given force constants (10 atoms): 2 s on 4 vCPUs (AMD EPYC).", "Together these used 5.2 vCPU-hours."]}}